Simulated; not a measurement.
{"series": "N on F's site in different crystals", "what_changes": "the host, in order of its band gap", "about": "These values are gathered from the members' own records, and the series may have further members that aren't given here. A pair of members is compared in the methods that have both. The methods disagree on it if two put it in opposite orders, each by more than any stated margin, and it's otherwise too close to tell if one is within that margin. Signs are counted likewise. A percentage is null where the mean size is within the margin. Agreement between methods doesn't show that they're right.", "quantities": [{"quantity": "the donor level, at which it stops being positive, in eV below the conduction-band bottom", "methods_and_checks": ["Each member is one guest atom in a supercell at one k-point, corrected for the cell's size, and usually by a larger cell in r²SCAN, which in narrow gaps has four. With VASP its structures were searched for in PBEsol and relaxed in r²SCAN, with rVV10 where that is named. The hybrids HSE06 and DD-RSH-CAM, in our DFT code, start mainly from those and from each other's, and r²SCAN's levels are set against HSE06's band edges, so the three aren't independent. Spin–orbit coupling is left out. Where an element has several sites, members may be on different ones. A value that isn't settled is left out, and the members' own records have further doubts. On 104 measured levels r²SCAN was 14% of the gap off on average, which passed our mark. It missed on 3d metals on a site and in Ge. On 105 measured levels HSE06 was 13% of the gap off on average, which passed our mark. It missed on 3d metals on a site, on interstitials and in Ge. On 98 measured levels DD-RSH-CAM was 16% of the gap off on average, which passed our mark. It missed on 3d metals on a site, on interstitials, in Ge, on single acceptors, on interstitial hydrogen and on 3d metals. The tests of the method as it's run here weren't blind: the calculation, and our rules for which values count, were refined after results on those cases had been seen, though nothing was fitted to them. In earlier blind tests against measurement, all three passed our mark on hydrogen and missed it on single donors, and r²SCAN passed it on 3d metals and missed it on single acceptors. A level in the gap is never negative, so the tally of signs says nothing here."], "members": [{"member": "YOF (R-3m)", "note": "It is (+1/−1) in each method.", "r²SCAN": 3.86, "HSE06": 3.68, "DD-RSH-CAM": 4.3}, {"member": "CaF2 (Fm-3m)", "r²SCAN": 6.26, "HSE06": 5.99, "DD-RSH-CAM": 7.29}, {"member": "MgF2 (P4_2/mnm)", "r²SCAN": 7.05, "HSE06": 6.87, "DD-RSH-CAM": 8.55}, {"member": "AlF3 (R-3c)", "r²SCAN": 7.8, "HSE06": 7.92, "DD-RSH-CAM": 9.62}], "agreement": {"margin": 0.05, "all methods": {"on_each_member's_sign": {"agree": 4, "disagree": 0}, "on_each_pair's_order": {"agree": 6, "disagree": 0}}, "HSE06 against r²SCAN": {"on_each_member's_sign": {"agree": 4, "disagree": 0}, "on_each_pair's_order": {"agree": 6, "disagree": 0}, "mean_difference": -0.127, "mean_absolute_difference_as_percent_of_the_mean_size": 3.0, "mean_absolute_difference_in_changes_between_members_as_percent_of_their_mean_size": 9.3}, "DD-RSH-CAM against r²SCAN": {"on_each_member's_sign": {"agree": 4, "disagree": 0}, "on_each_pair's_order": {"agree": 6, "disagree": 0}, "mean_difference": 1.2, "mean_absolute_difference_as_percent_of_the_mean_size": 19.2, "mean_absolute_difference_in_changes_between_members_as_percent_of_their_mean_size": 36.6}}}, {"quantity": "the acceptor level, at which it turns negative, in eV above the valence-band top", "methods_and_checks": ["Each member is one guest atom in a supercell at one k-point, corrected for the cell's size, and usually by a larger cell in r²SCAN, which in narrow gaps has four. With VASP its structures were searched for in PBEsol and relaxed in r²SCAN, with rVV10 where that is named. The hybrids HSE06 and DD-RSH-CAM, in our DFT code, start mainly from those and from each other's, and r²SCAN's levels are set against HSE06's band edges, so the three aren't independent. Spin–orbit coupling is left out. Where an element has several sites, members may be on different ones. A value that isn't settled is left out, and the members' own records have further doubts. On 104 measured levels r²SCAN was 14% of the gap off on average, which passed our mark. It missed on 3d metals on a site and in Ge. On 105 measured levels HSE06 was 13% of the gap off on average, which passed our mark. It missed on 3d metals on a site, on interstitials and in Ge. On 98 measured levels DD-RSH-CAM was 16% of the gap off on average, which passed our mark. It missed on 3d metals on a site, on interstitials, in Ge, on single acceptors, on interstitial hydrogen and on 3d metals. The tests of the method as it's run here weren't blind: the calculation, and our rules for which values count, were refined after results on those cases had been seen, though nothing was fitted to them. In earlier blind tests against measurement, all three passed our mark on hydrogen and missed it on single donors, and r²SCAN passed it on 3d metals and missed it on single acceptors. A level in the gap is never negative, so the tally of signs says nothing here."], "members": [{"member": "YOF (R-3m)", "note": "It is (+1/−1) in each method.", "r²SCAN": 2.77, "HSE06": 2.96, "DD-RSH-CAM": 4.22}, {"member": "CaF2 (Fm-3m)", "r²SCAN": 5.67, "HSE06": 5.73, "DD-RSH-CAM": 8.92}, {"member": "MgF2 (P4_2/mnm)", "r²SCAN": 6.19, "HSE06": 6.21, "DD-RSH-CAM": 9.84}, {"member": "AlF3 (R-3c)", "r²SCAN": 7.03, "HSE06": 7.03, "DD-RSH-CAM": 10.74}], "agreement": {"margin": 0.05, "all methods": {"on_each_member's_sign": {"agree": 4, "disagree": 0}, "on_each_pair's_order": {"agree": 6, "disagree": 0}}, "HSE06 against r²SCAN": {"on_each_member's_sign": {"agree": 4, "disagree": 0}, "on_each_pair's_order": {"agree": 6, "disagree": 0}, "mean_difference": 0.0675, "mean_absolute_difference_as_percent_of_the_mean_size": 1.2, "mean_absolute_difference_in_changes_between_members_as_percent_of_their_mean_size": 4.6}, "DD-RSH-CAM against r²SCAN": {"on_each_member's_sign": {"agree": 4, "disagree": 0}, "on_each_pair's_order": {"agree": 6, "disagree": 0}, "mean_difference": 3.01, "mean_absolute_difference_as_percent_of_the_mean_size": 55.7, "mean_absolute_difference_in_changes_between_members_as_percent_of_their_mean_size": 54.0}}}, {"quantity": "formation energy from the elements at 0 K, with the Fermi level in mid-gap, in eV", "methods_and_checks": ["The guest comes from its element at 0 K, and any atom that it replaces returns to its own, so no compound limits their chemical potentials. The Fermi level is in the middle of HSE06's gap, and each method has its own lowest charge there. The elements have r²SCAN's structures and magnetic orders in each method, but for weak moments and moves worth under 0.05 eV, and any change that r²SCAN found in a larger supercell is added in each. Unless it's noted otherwise, the r²SCAN and rev-vdW-DF2 values are VASP's, shifted by our DFT code's difference from it on single points in r²SCAN. The HSE06 value comes from the same code and supercells as its levels, with no dispersion forces. The rev-vdW-DF2 value comes from single points in VASP on r²SCAN's structures and spins, at each charge within 0.5 eV of the lowest in r²SCAN. HSE06's and rev-vdW-DF2's formation energies haven't been checked against measurements."], "members": [{"member": "YOF (R-3m)", "r²SCAN": 7.74, "HSE06": 7.84, "rev-vdW-DF2": 7.26}, {"member": "CaF2 (Fm-3m)", "r²SCAN": 8.82, "HSE06": 8.88, "rev-vdW-DF2": 8.81}, {"member": "MgF2 (P4_2/mnm)", "r²SCAN": 8.61, "HSE06": 8.63, "rev-vdW-DF2": 8.68}, {"member": "AlF3 (R-3c)", "r²SCAN": 7.71, "rev-vdW-DF2": 7.73}], "agreement": {"margin": 0.1, "all methods": {"on_each_member's_sign": {"agree": 4, "disagree": 0}, "on_each_pair's_order": {"agree": 5, "disagree": 0, "too_close_to_tell": 1}}, "rev-vdW-DF2 against r²SCAN": {"on_each_member's_sign": {"agree": 4, "disagree": 0}, "on_each_pair's_order": {"agree": 5, "disagree": 0, "too_close_to_tell": 1}, "mean_difference": -0.1, "mean_absolute_difference_as_percent_of_the_mean_size": 1.8, "mean_absolute_difference_in_changes_between_members_as_percent_of_their_mean_size": 40.0}, "HSE06 against r²SCAN": {"on_each_member's_sign": {"agree": 3, "disagree": 0}, "on_each_pair's_order": {"agree": 3, "disagree": 0}, "mean_difference": 0.06, "mean_absolute_difference_as_percent_of_the_mean_size": 0.7, "mean_absolute_difference_in_changes_between_members_as_percent_of_their_mean_size": 7.4}}}]}